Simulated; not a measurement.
{"formula": "Li4Ni3Mn(PO4)4", "space_group": "Pm", "property": "magnetic ground state among collinear orders", "method": {"name": "r²SCAN+U (U = 2.4 eV on Ni and 1.7 eV on Mn)", "program": "dft", "known_error": "On oxides and halides with a U in our tests, it told rightly whether a magnet has a net moment or is an antiferromagnet in 158 of 184, missed measured ordered moments by 0.3 μB on average, and gave an order to 10 of 11 that really have none. Its competing phases and elements may have used any of our builds. Put on one zero, their energies agreed within 0.13 meV per atom in nine of ten, but about one magnetic run in fifty ended in another state."}, "notes": ["The moments are spins alone, and a site's is that within a sphere whose radius is about 0.4 of its atom's shortest bond.", "A label such as Ni1 counts that element's sites, in the structure's order.", "In our tests on oxides, the gap in r²SCAN with a U missed measured ones by 0.5 eV on average, and was about as often too wide as too narrow."], "caution": "Some of these results are doubtful; see the notes after them.", "values": {"magnetic_order": "ferrimagnetic", "kind_of_order_is_decided_in_this_method": true, "net_moment_μB_per_formula_unit": 3.0, "magnetisation_T": 0.12, "site_moments_μB": {"Ni1": -1.73, "Ni2": -1.73, "Ni3": 1.72, "Mn": 4.21}, "list_of_orders": [{"order": "the ground state's order (spins opposed in all of the Ni2–Ni3 pairs at 3.80 Å, all of the Mn–Ni1 pairs at 3.81 Å, all of the Ni1–Ni3 pairs at 5.40 Å and all of the Mn–Ni2 pairs at 5.44 Å)", "energy_meV_per_magnetic_atom": -11.3}, {"order": "spins opposed in all of the Ni2–Ni3 pairs at 3.80 Å, all of the Mn–Ni1 pairs at 3.81 Å, all of the Ni1–Ni3 pairs at 5.40 Å and none of the Mn–Ni2 pairs at 5.44 Å", "energy_meV_per_magnetic_atom": -9.9}, {"order": "spins opposed in all of the Ni2–Ni3 pairs at 3.80 Å, all of the Mn–Ni1 pairs at 3.81 Å, none of the Ni1–Ni3 pairs at 5.40 Å and all of the Mn–Ni2 pairs at 5.44 Å", "energy_meV_per_magnetic_atom": -9.8}, {"order": "Mn opposed to Ni (spins opposed in none of the Ni2–Ni3 pairs at 3.80 Å, all of the Mn–Ni1 pairs at 3.81 Å, none of the Ni1–Ni3 pairs at 5.40 Å and all of the Mn–Ni2 pairs at 5.44 Å)", "energy_meV_per_magnetic_atom": -7.1}, {"order": "parallel spins", "energy_meV_per_magnetic_atom": 0}]}, "structure": {"cell": {"a": 4.691, "b": 5.914, "c": 10.142, "beta": 89.95}, "sites": [["Li", "2c", 0, 0.249, 0], ["Li", "2c", 0.4959, 0.2508, 0.4917], ["Ni", "1a", 0.0158, 0, 0.7177], ["Ni", "1a", 0.48, 0, 0.2224], ["Ni", "1b", 0.9768, 0.5, 0.272], ["Mn", "1b", 0.5186, 0.5, 0.773], ["P", "1a", 0.5874, 0, 0.9037], ["P", "1a", 0.9133, 0, 0.4019], ["P", "1b", 0.0782, 0.5, 0.582], ["P", "1b", 0.4122, 0.5, 0.0949], ["O", "1a", 0.238, 0, 0.3967], ["O", "1a", 0.2631, 0, 0.8947], ["O", "1a", 0.6997, 0, 0.0466], ["O", "1a", 0.7923, 0, 0.5434], ["O", "1b", 0.2046, 0.5, 0.4414], ["O", "1b", 0.2903, 0.5, 0.954], ["O", "1b", 0.7372, 0.5, 0.0977], ["O", "1b", 0.7543, 0.5, 0.5844], ["O", "2c", 0.2125, 0.2921, 0.6534], ["O", "2c", 0.2736, 0.2924, 0.165], ["O", "2c", 0.7315, 0.2042, 0.8332], ["O", "2c", 0.7733, 0.2062, 0.3305]], "relaxed_in": "r²SCAN+U (U = 2.4 eV on Ni and 1.7 eV on Mn)", "starting_structure": "a calculated one from the Materials Project"}, "ground_state": {"method": "r²SCAN+U", "program": "dft", "energy_above_hull_meV_per_atom": 4}, "notes_on_the_results": {"notes": ["By their coarse meshes of k-points, the list's energies can be several meV off.", "Spins are opposed in all of the Ni2–Ni3 pairs at 3.80 Å and in all of the Mn–Ni1 pairs at 3.81 Å.", "This is the lowest state found from 34 collinear starts. The list's distances and energies, per Ni or Mn atom, are from rougher runs with fewer k-points, on the structure relaxed from parallel spins. With the full k-points, and relaxed only where that promised a gain, this state lies 11.3 meV per Ni or Mn atom below parallel spins. Relaxing this order promised next to no gain, so its structure is the one to which the parallel start relaxed. The list leaves out further states, from −8.4 up."]}}